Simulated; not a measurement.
{"material": "amorphous Ga₀.₆Ge₀.₄O₁.₇ on 4H-SiC", "family": "amorphous insulators on GaN and silicon carbide", "design": {"channel": "4H-SiC", "host": "Ga", "guest": "Ge", "share": 0.4, "nitrogen": 0}, "what": "one cell of amorphous Ga₀.₆Ge₀.₄O₁.₇", "formula": "Ga26Ge17O73", "method": "Quenched from the melt with the learned potential PET-MAD, which also gave the vibrations, and relaxed with its cell in r²SCAN (our DFT code). The gap with vibrations is from one snapshot, so its difference from the gap at rest is noisy. A gap is at Γ. It passes over one filled level for every 20 anions, and up to as many empty ones that are spread over fewer than ten atoms. The optical permittivity is from r²SCAN in VASP.", "check_against_measurements": {"summary": "Barriers for holes were compared with 18 photoemission values from three groups, mostly of simple oxides on GaN. A change of insulator within one group's values was 0.63 eV off, against 1.03 eV for predicting no change, but among the metal oxides alone it was hardly better than predicting no change. Barriers for electrons failed the same check (1.6 eV off, no better than no change), and oxynitrides, the interface's own dipole and the other properties are unchecked.", "properties": {"barrier for holes": {"bar": "missed, with an error in a change of 0.63 eV, where 0.5 was allowed and predicting no change gives 1.03", "least_change_taken_as_resolved": "0.65 eV"}}, "failed": {"barrier for electrons": "an error in a change of 1.63 eV, against a bar of 0.50 and 1.60 for predicting no change"}}, "known_limit": "Against 12 measured cases on GaN and SiC, ten of this method's conduction edges were within about 0.8 eV, as often high as low. MgO's was about 3 eV too low, and that of an oxide of Al and Ti 1.5 eV too high. So a change in the barrier for electrons between insulators was no better than predicting none.", "caveats": ["By our own rule, a cell is partly crystallised if its cations' strongest Bragg peak is over half a perfect crystal's. Glassy ones have 0.15 to 0.4 of it, and some lie between.", "The hybrid's gaps of these glasses can miss those of real films by about 2 eV either way. Silica's is 9.9 eV against a measured 8.9 (Afanas'ev and Stesmans, 2000), and MgO's barriers on GaN are 2.3 eV for holes and 0.1 for electrons, against a measured 1.2 and 2.8 (Supardan and colleagues, 2019)."], "quench_ps": 15.0, "partly_crystallised": false, "density_g_cm3": 4.036, "optical_permittivity_zz": 2.87, "gap_ev": {"r2scan": 3.078, "hse06": 4.236, "dielectric_dependent_pbe0": 5.983, "dielectric_dependent_pbe0_with_vibrations": 5.7}, "cations": {"Ga": {"anions_around": 4.385, "median_bond_angstrom": 1.883}, "Ge": {"anions_around": 4.176, "median_bond_angstrom": 1.758}}, "largest_force_left_ev_angstrom": 0.061, "structure_from_learned_potential": {"lattice_angstrom": [[12.016, 0.0, 0.0], [0.0, 12.016, 0.0], [0.0, 0.0, 12.016]], "sites_fractional": [["O", 0.3294, 0.622, 0.3756], ["O", 0.1093, 0.5777, 0.7338], ["O", 0.437, 0.6578, 0.016], ["O", 0.1701, 0.9353, 0.206], ["Ga", 0.5554, 0.2993, 0.0068], ["O", 0.0147, 0.7657, 0.6262], ["O", 0.4221, 0.8871, 0.0116], ["Ga", 0.0819, 0.0091, 0.3117], ["Ge", 0.1663, 0.4857, 0.827], ["Ga", 0.3154, 0.7683, 0.3246], ["O", 0.2144, 0.9481, 0.8847], ["Ga", 0.9503, 0.0703, 0.049], ["Ga", 0.7466, 0.1169, 0.4315], ["O", 0.992, 0.9396, 0.9851], ["Ga", 0.2149, 0.1373, 0.4736], ["O", 0.7071, 0.2633, 0.0562], ["Ga", 0.6825, 0.6854, 0.0016], ["Ge", 0.8328, 0.2891, 0.98], ["Ga", 0.0111, 0.0233, 0.6032], ["Ga", 0.2245, 0.0478, 0.7487], ["O", 0.2826, 0.9357, 0.6627], ["O", 0.8292, 0.7359, 0.0], ["O", 0.1547, 0.1583, 0.3281], ["O", 0.8777, 0.9493, 0.5975], ["Ga", 0.0394, 0.7383, 0.473], ["Ge", 0.8007, 0.4967, 0.6234], ["O", 0.102, 0.0264, 0.4757], ["O", 0.971, 0.0634, 0.2062], ["O", 0.556, 0.6766, 0.4385], ["O", 0.7026, 0.3853, 0.2838], ["O", 0.921, 0.5752, 0.6185], ["Ga", 0.4584, 0.5633, 0.4308], ["O", 0.1806, 0.16, 0.6327], ["Ge", 0.5608, 0.7648, 0.5509], ["Ge", 0.0482, 0.4123, 0.038], ["O", 0.103, 0.6094, 0.4325], ["Ge", 0.98, 0.6558, 0.7417], ["Ge", 0.4742, 0.7825, 0.1003], ["O", 0.2163, 0.7738, 0.0278], ["O", 0.8678, 0.7465, 0.4694], ["O", 0.6906, 0.5373, 0.9867], ["O", 0.5124, 0.2463, 0.4663], ["O", 0.0277, 0.8519, 0.3663], ["O", 0.8424, 0.3633, 0.6612], ["O", 0.0727, 0.996, 0.7419], ["Ga", 0.3965, 0.3286, 0.4178], ["Ge", 0.9205, 0.2792, 0.5766], ["O", 0.2676, 0.2908, 0.491], ["O", 0.611, 0.7275, 0.8658], ["O", 0.5306, 0.6878, 0.6714], ["O", 0.5308, 0.2072, 0.8952], ["O", 0.3106, 0.1521, 0.8208], ["Ge", 0.4045, 0.4477, 0.6932], ["Ga", 0.7809, 0.4981, 0.8754], ["O", 0.7774, 0.3486, 0.8628], ["O", 0.2512, 0.4114, 0.7208], ["Ge", 0.3576, 0.5362, 0.0255], ["O", 0.1924, 0.7105, 0.2431], ["O", 0.8076, 0.0053, 0.0731], ["O", 0.4469, 0.4176, 0.0351], ["O", 0.4258, 0.8021, 0.2327], ["Ga", 0.4678, 0.6807, 0.8183], ["Ga", 0.2161, 0.5628, 0.2866], ["O", 0.9312, 0.1865, 0.9594], ["Ga", 0.066, 0.8978, 0.8594], ["O", 0.9176, 0.5718, 0.8604], ["O", 0.3123, 0.5103, 0.1645], ["O", 0.4111, 0.4769, 0.5517], ["O", 0.4717, 0.4417, 0.3382], ["O", 0.7208, 0.4799, 0.5022], ["O", 0.5255, 0.2739, 0.158], ["O", 0.4849, 0.8855, 0.5347], ["O", 0.6324, 0.0602, 0.5061], ["O", 0.7162, 0.1374, 0.2774], ["Ga", 0.8741, 0.8584, 0.3653], ["Ga", 0.6685, 0.2614, 0.2078], ["Ga", 0.8714, 0.8578, 0.0808], ["Ge", 0.5055, 0.1216, 0.537], ["O", 0.9404, 0.1547, 0.6319], ["O", 0.3318, 0.2928, 0.2736], ["Ga", 0.9728, 0.6632, 0.9867], ["Ge", 0.8581, 0.8096, 0.6059], ["O", 0.2554, 0.5424, 0.9257], ["Ga", 0.0464, 0.4701, 0.4365], ["O", 0.0502, 0.3553, 0.5488], ["Ga", 0.4231, 0.3883, 0.1958], ["O", 0.0851, 0.3869, 0.8938], ["O", 0.0014, 0.7652, 0.1152], ["O", 0.9043, 0.3909, 0.0573], ["Ga", 0.1795, 0.2909, 0.2535], ["Ge", 0.3438, 0.9238, 0.537], ["O", 0.1281, 0.3188, 0.1143], ["Ga", 0.1886, 0.31, 0.6211], ["O", 0.8227, 0.2602, 0.4581], ["O", 0.9134, 0.453, 0.3721], ["O", 0.2678, 0.8477, 0.4419], ["O", 0.7162, 0.5462, 0.7329], ["O", 0.697, 0.7939, 0.604], ["O", 0.493, 0.0992, 0.6802], ["O", 0.8408, 0.745, 0.7395], ["Ge", 0.4426, 0.192, 0.7826], ["O", 0.3458, 0.7651, 0.8227], ["O", 0.0586, 0.5557, 0.0587], ["O", 0.4552, 0.3144, 0.702], ["Ga", 0.6865, 0.7025, 0.7363], ["Ge", 0.1372, 0.8085, 0.1461], ["Ga", 0.815, 0.0261, 0.2271], ["O", 0.6159, 0.7697, 0.106], ["O", 0.8449, 0.0101, 0.3862], ["O", 0.1484, 0.4302, 0.3248], ["Ge", 0.7843, 0.3995, 0.3969], ["O", 0.4433, 0.5291, 0.8035], ["O", 0.3662, 0.0653, 0.4844], ["O", 0.0329, 0.7471, 0.8588], ["O", 0.8128, 0.8639, 0.2289], ["Ge", 0.3047, 0.8455, 0.9346]]}, "structure_after_r2scan": {"lattice_angstrom": [[12.018, -0.126, -0.088], [-0.126, 12.202, -0.11], [-0.088, -0.11, 11.83]], "sites_fractional": [["O", 0.3297, 0.6254, 0.3821], ["O", 0.1112, 0.5806, 0.7348], ["O", 0.4369, 0.6594, 0.0238], ["O", 0.1693, 0.937, 0.2058], ["Ga", 0.5556, 0.3157, 0.007], ["O", 0.0153, 0.762, 0.6249], ["O", 0.4276, 0.8847, 0.0125], ["Ga", 0.0809, 0.0138, 0.3067], ["Ge", 0.1643, 0.4886, 0.828], ["Ga", 0.3196, 0.7679, 0.3285], ["O", 0.2182, 0.9425, 0.8873], ["Ga", 0.9429, 0.069, 0.0432], ["Ga", 0.7439, 0.114, 0.4273], ["O", 0.9893, 0.9404, 0.9807], ["Ga", 0.2182, 0.1371, 0.4718], ["O", 0.7042, 0.2665, 0.0543], ["Ga", 0.6817, 0.6803, 0.0058], ["Ge", 0.8305, 0.2908, 0.9803], ["Ga", 0.013, 0.0256, 0.603], ["Ga", 0.2279, 0.0468, 0.753], ["O", 0.2925, 0.9395, 0.6682], ["O", 0.8288, 0.7307, 0.9979], ["O", 0.1569, 0.1596, 0.3239], ["O", 0.8825, 0.945, 0.5988], ["Ga", 0.0376, 0.7387, 0.4683], ["Ge", 0.8015, 0.4921, 0.623], ["O", 0.1006, 0.0295, 0.4719], ["O", 0.9667, 0.0627, 0.2038], ["O", 0.5585, 0.6801, 0.4356], ["O", 0.703, 0.3759, 0.2794], ["O", 0.9238, 0.5689, 0.6146], ["Ga", 0.4606, 0.5668, 0.4297], ["O", 0.1835, 0.1569, 0.6353], ["Ge", 0.5618, 0.7686, 0.5507], ["Ge", 0.0483, 0.4159, 0.0407], ["O", 0.0991, 0.6103, 0.4288], ["Ge", 0.9817, 0.6544, 0.7393], ["Ge", 0.4781, 0.7845, 0.1046], ["O", 0.2212, 0.7719, 0.0317], ["O", 0.8652, 0.746, 0.4657], ["O", 0.6891, 0.5335, 0.9889], ["O", 0.5126, 0.2499, 0.4631], ["O", 0.0268, 0.8511, 0.3651], ["O", 0.8427, 0.3613, 0.6605], ["O", 0.0766, 0.9948, 0.7424], ["Ga", 0.3982, 0.3383, 0.4265], ["Ge", 0.92, 0.2769, 0.5765], ["O", 0.2687, 0.2877, 0.4939], ["O", 0.6121, 0.7199, 0.8667], ["O", 0.5298, 0.6871, 0.6676], ["O", 0.5356, 0.2309, 0.8864], ["O", 0.3152, 0.149, 0.8299], ["Ge", 0.3987, 0.4462, 0.6906], ["Ga", 0.7812, 0.4975, 0.877], ["O", 0.777, 0.3503, 0.8617], ["O", 0.2464, 0.4148, 0.7198], ["Ge", 0.3543, 0.5411, 0.0353], ["O", 0.1931, 0.7123, 0.2469], ["O", 0.8032, 0.999, 0.0656], ["O", 0.4467, 0.4277, 0.0413], ["O", 0.4295, 0.8079, 0.2382], ["Ga", 0.4674, 0.6782, 0.8157], ["Ga", 0.2099, 0.5661, 0.295], ["O", 0.924, 0.1871, 0.9604], ["Ga", 0.0686, 0.8955, 0.8587], ["O", 0.9191, 0.5702, 0.8591], ["O", 0.3062, 0.5119, 0.1718], ["O", 0.4086, 0.4731, 0.5458], ["O", 0.478, 0.4459, 0.3393], ["O", 0.7186, 0.4727, 0.5007], ["O", 0.5208, 0.2763, 0.1546], ["O", 0.4865, 0.886, 0.5347], ["O", 0.6276, 0.0638, 0.5018], ["O", 0.7121, 0.1301, 0.2708], ["Ga", 0.8741, 0.8586, 0.3637], ["Ga", 0.6621, 0.2519, 0.2049], ["Ga", 0.8736, 0.8566, 0.0741], ["Ge", 0.5048, 0.1284, 0.534], ["O", 0.9411, 0.1541, 0.6302], ["O", 0.3314, 0.3002, 0.2789], ["Ga", 0.974, 0.6622, 0.9871], ["Ge", 0.8597, 0.8072, 0.6057], ["O", 0.2607, 0.5438, 0.9244], ["Ga", 0.0454, 0.4706, 0.4441], ["O", 0.0505, 0.3527, 0.5522], ["Ga", 0.4234, 0.3905, 0.1991], ["O", 0.0851, 0.3892, 0.8945], ["O", 0.0039, 0.7672, 0.1119], ["O", 0.9049, 0.3923, 0.0594], ["Ga", 0.1796, 0.295, 0.2578], ["Ge", 0.3471, 0.9266, 0.5385], ["O", 0.1269, 0.3244, 0.1171], ["Ga", 0.1876, 0.3048, 0.6231], ["O", 0.8208, 0.2556, 0.4561], ["O", 0.9136, 0.4457, 0.3758], ["O", 0.2676, 0.8488, 0.4439], ["O", 0.7165, 0.5435, 0.7313], ["O", 0.6978, 0.7966, 0.6068], ["O", 0.495, 0.1063, 0.6791], ["O", 0.8424, 0.7373, 0.7362], ["Ge", 0.4409, 0.197, 0.7809], ["O", 0.3458, 0.7589, 0.8227], ["O", 0.0601, 0.558, 0.0609], ["O", 0.4354, 0.3111, 0.6909], ["Ga", 0.6871, 0.6979, 0.7347], ["Ge", 0.1401, 0.8081, 0.1488], ["Ga", 0.8107, 0.02, 0.2226], ["O", 0.6194, 0.7686, 0.11], ["O", 0.8388, 0.0068, 0.3852], ["O", 0.1489, 0.4305, 0.334], ["Ge", 0.7833, 0.3929, 0.3959], ["O", 0.4481, 0.5275, 0.7991], ["O", 0.3673, 0.065, 0.4822], ["O", 0.0336, 0.7469, 0.859], ["O", 0.8158, 0.8617, 0.223], ["Ge", 0.3075, 0.8412, 0.9355]]}, "run_times": ["r²SCAN and HSE06 on the channel's crystal in our DFT code (8 atoms): 8 s on 16 vCPUs (Intel Xeon).", "melt, quench and vibrations of the glass with PET-MAD, 6 runs (116 atoms): 2,116 to 2,447 s each on 4 vCPUs (AMD EPYC).", "r²SCAN relaxation of the glass in our DFT code, 6 runs (116 atoms): 174 to 456 s each on 16 vCPUs (AMD EPYC, Intel Xeon).", "levels of the glass in our DFT code, once with HSE06 and twice with dielectric-dependent PBE0, 6 runs (116 atoms): 401 to 1,393 s each on 16 vCPUs (AMD EPYC).", "melt and quench of the insulator on the channel with PET-MAD, 10 runs (288 atoms): 1,016 to 2,213 s each on 16 vCPUs (AMD EPYC).", "r²SCAN relaxation of the stack in our DFT code, 10 runs (384 atoms): 258 to 813 s each on 16 vCPUs (Intel Xeon)."]}